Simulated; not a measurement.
{"step": "AlH2(hfac)* → AlH2* + hfac*", "abbreviations": {"hfac": "hexafluoroacetylacetonate, C5HO2F6"}, "face": "θ-CuAl₂(001)", "about": "Part of a network of reactions for the thermal atomic layer deposition of CuAl2 on itself. The slab was cut from the crystal at rev-vdW-DF2's lattice (a = 6.044, c = 4.870 Å), and is 7.1 Å thick, with its lowest 55% of atoms held and Al outermost. In rev-vdW-DF2 it had the lowest surface energy of 29 endings of 9 low-index faces that aren't polar, each in its smallest cell, at chemical potentials midway between those of the film's equilibria with its two neighbouring solids. In rev-vdW-DF2's tests of this slab with Cl, CO and an adatom, a finer k-mesh than the energies' moved an energy of adsorption by up to 0.07 eV (5.8%), a wider cell (where the site was the same) by 0.02 eV (1.8%), and more held layers by 0.10 eV (8.0%), where the percentages are of those energies' mean size. The film is taken to be this form of the crystal, though it may grow in another, or be amorphous.", "method": "Plane-wave PAW DFT in our DFT code. rev-vdW-DF2 made the structures and vibrations, from starts that learned potentials proposed, and r²SCAN+rVV10, optB88-vdW and RPBE are single points on those structures. optB88-vdW is close kin to rev-vdW-DF2, so their agreement shows little, and RPBE has no dispersion, so it binds large fragments too weakly. A star marks what is adsorbed. Each fragment is alone in its cell on a clean face, where a film that grows is crowded and rough. Energies are electronic, with no zero-point energy unless they say so. The slab is Al80Cu30, with its lowest 60 atoms held, in a cell of 1.83 nm² by 25 Å, with a dipole correction. Its k-mesh is 2×2 shifted for structures and 3×3 for energies, which are extrapolated from a Gaussian smearing of 0.2 eV. Each energy had a search for lower electronic states. rev-vdW-DF2's also tested for a magnet, and the other methods have spin only where it found one. Wavenumbers are with the slab held still, so by the reduced mass the stretch of a bond to one of its atoms is too low, by up to about half where that atom is much the lighter. Reactants and products are each at their lowest found, and apart, from runs that aren't among those timed here. Free molecules and solids were relaxed in rev-vdW-DF2 too, in cells and meshes of their own, and each method has one cutoff for them and the slab. Atoms count as bonded within 1.22 times the sum of their covalent radii plus 0.1 Å, and hollows of different stacking aren't told apart.", "search": "The learned potential PET-MAD began 32 scans, and refined the lowest, which it also tried at 24 other places. Another learned potential climbed from 32 copies of the lowest tops. DFT tried 4 of the lowest paths, and a lower one may exist. Moves between sites and conformers are taken to be faster than the step. One calculator jumped between all these structures, which is the likely cause of any warning on its trajectory's energy.", "known_errors": ["Against 15 barriers of small molecules on Ru, Rh, Ir and NiAl, derived from measurements (three are those of functionals that match molecular beams, one of them RPBE), the mean absolute error was 0.41 eV (46% of the mean size) in rev-vdW-DF2, 0.50 (55%) in r²SCAN+rVV10, 0.35 (39%) in optB88-vdW and 0.16 (18%) in RPBE. On average rev-vdW-DF2 put the 7 from the gas 0.56 eV (77%) too low, the 5 splittings on the surface 0.29 eV (31%) too low and the 3 recombinations 0.28 eV (22%) too high. In rev-vdW-DF2, 29 differences between them of over 0.2 eV (0.87 on average) were 58% off, and 86% had the right sign. So rev-vdW-DF2 missed our pass mark (0.2 eV and 25%, with differences under 50% off and 85% right in sign). RPBE met it. Trends between faces are barely tested. No measured case had a halogen, a precursor or a large ligand, or was on Mo or a silicide.", "In all 26 whole reactions that were checked against tabulated enthalpies (of metal halides, carbonyls and RuO₄), all four methods put the way from the gaseous precursor to the film too far uphill, by a mean 1.6 to 1.9 eV a molecule (47% to 57% of the mean size). Their spread doesn't show this error, and how it's shared among the steps is unknown.", "A random 162 steps were searched again on PET-MAD alone, about three times as hard and from another seed. In rev-vdW-DF2 its top was over 0.1 eV lower (about 14% of a typical barrier) in 24, and that much higher in 11. Only 10 of the lower ones were converged saddles that lead to the products, and those were at most 0.5 eV lower.", "As a test of the program alone, VASP made r²SCAN+rVV10 single points on the same structures for 1099 steps of smaller fragments without spin. Its barriers differed from our DFT code's by a mean 0.004 eV (0.6% of their mean size), and by at most 0.03."], "outcome": "The top is a saddle that was converged on DFT's forces, with a negative curvature along its mode. DFT relaxations from its two sides gave the structures before and after it. Those could stop at 0.05 eV/Å, so either may be a shelf and no true minimum. It's the highest point of a path of several stages, not all of which DFT followed. The reactants are still whole on both sides of this saddle, so it only changes how they're bound. A further search went on from there towards the products, and its top lies 0.00 eV lower in rev-vdW-DF2.", "top_above_the_reactants_eV": {"rev-vdW-DF2": 0.88, "r²SCAN+rVV10": 0.89, "optB88-vdW": 0.91, "RPBE": 0.81, "range": "0.10 eV, 11% of their mean size (0.03 eV without RPBE)"}, "top_above_the_free_molecule_eV": {"rev-vdW-DF2": -1.85, "r²SCAN+rVV10": -2.14, "optB88-vdW": -2.05, "RPBE": -0.28, "range": "1.86 eV, 118% of their mean size (0.29 eV without RPBE)", "signs": "agree"}, "reaction_energy_eV": {"rev-vdW-DF2": -0.14, "r²SCAN+rVV10": 0.03, "optB88-vdW": -0.13, "RPBE": -0.13, "range": "0.17 eV, 158% of their mean size (0.17 eV without RPBE)", "signs": "too near zero to tell"}, "rates": {"about": "By transition-state theory, at kT/h over the highest in free energy of the top and the two sides, with no tunnelling, diffusion or count of equivalent paths. Where two fragments meet, a constant is per site, and is to be multiplied by both coverages. The adsorbate's atoms vibrate harmonically on a rigid slab, with imaginary modes and those under 50 cm⁻¹ raised to that, which understates the entropy of what is loosely bound.", "°C": [200, 300, 400], "forward": {"rev-vdW-DF2_zero_point_change_to_the_top_eV": -0.02, "rev-vdW-DF2_prefactor_over_the_top_at_300_°C_per_s": "7.1e+12", "log10_rate_constant_per_s": {"rev-vdW-DF2": [3.6, 5.3, 6.4], "r²SCAN+rVV10": [3.6, 5.2, 6.4], "optB88-vdW": [3.4, 5.0, 6.2], "RPBE": [4.4, 5.9, 6.9], "range": [1.0, 0.9, 0.7], "range_without_RPBE": [0.2, 0.3, 0.2]}}, "backward": {"rev-vdW-DF2_zero_point_change_to_the_top_eV": 0.06, "rev-vdW-DF2_prefactor_over_the_top_at_300_°C_per_s": "3.0e+13", "log10_rate_constant_per_s": {"rev-vdW-DF2": [1.9, 3.9, 5.4], "r²SCAN+rVV10": [3.6, 5.4, 6.6], "optB88-vdW": [1.7, 3.8, 5.2], "RPBE": [2.7, 4.6, 6.0], "range": [1.9, 1.6, 1.4], "range_without_RPBE": [1.9, 1.6, 1.4]}}, "from_the_gas": {"about": "Of an ideal gas that is trapped at every collision, and then either leaves or takes this step, on 15 sites a nm².", "collisions_per_site_and_s_at_10_Pa": [5300.0, 4800.0, 4400.0], "log10_chance_per_collision": {"rev-vdW-DF2": [0.0, 0.0, 0.0], "r²SCAN+rVV10": [0.0, 0.0, 0.0], "optB88-vdW": [0.0, 0.0, 0.0], "RPBE": [-3.7, -4.2, -4.5], "range": [3.7, 4.2, 4.5], "range_without_RPBE": [0.0, 0.0, 0.0]}}}, "in_rev-vdW-DF2": {"apart": {"AlH2(hfac)*": "H to 1 Al; O to 1 Al (×2); C to 1 Al", "AlH2*": "Al to 4 Al and 1 Cu; H to 1 Al (×2)", "hfac*": "O to 2 Al (×2); C to 1 Al (×2); C to 2 Al"}, "along_the_path": {"before": {"eV_against_the_top_on_the_structures_mesh": -0.87, "parting_Al1–O9_Å": 1.84, "bonded": "H to 1 Al; O to 1 Al (×2); C to 1 Al"}, "top": {"eV_against_the_top_on_the_structures_mesh": 0.0, "parting_Al1–O9_Å": 1.84, "bonded": "Al to 2 Al; H to 1 Al; O to 1 Al (×2); C to 1 Al"}, "after": {"eV_against_the_top_on_the_structures_mesh": -0.25, "parting_Al1–O9_Å": 1.87, "bonded": "Al to 2 Al and 1 Cu; H to 1 Al; O to 1 Al (×2); C to 1 Al"}}, "at_the_top": {"bonds_to_the_slab_Å": {"Al1–Al(s)": [2.76, 2.76], "H2–Al(s)": [1.75], "O4–Al(s)": [1.81], "C8–Al(s)": [2.16], "O9–Al(s)": [1.85]}, "own_bonds_Å": {"Al1–H2": 1.68, "Al1–H3": 1.58, "O4–C5": 1.36, "C5–C6": 1.34, "C6–C8": 1.48, "Al1–O9": 1.84, "C8–O9": 1.49, "C8–C10": 1.52, "C10–F11": 1.36, "C10–F12": 1.36, "C10–F13": 1.36, "C5–C14": 1.51, "C14–F15": 1.36, "C14–F16": 1.35, "C14–F17": 1.37}, "bader_charge_e": -2.19, "bader_charges_e": {"Al1": 2.06, "O4": -1.36, "C5": 0.54, "C6": -0.03, "C8": -0.06, "O9": -1.47, "C10": 1.7, "F11": -0.67, "F12": -0.62, "F13": -0.64, "C14": 1.72, "F15": -0.62, "F16": -0.63, "F17": -0.64}, "work_function_eV": {"clean": 4.06, "with_it": 4.52}, "largest_move_of_a_slab_atom_Å": 0.62, "wavenumbers_cm-1": "149i 25 37 50 55 63 72 104 138 154 186 194 225 271 285 299 319 331 368 375 444 465 493 503 515 543 565 601 612 658 665 688 731 766 822 840 919 1011 1039 1061 1081 1097 1123 1173 1179 1258 1319 1493 1657 1903 3111", "structure_Å": "Al1 0.00 0.00 2.00; H2 -1.50 -0.73 1.76; H3 0.63 -0.64 3.31; O4 -1.99 1.72 1.97; C5 -1.73 2.67 2.91; C6 -0.56 3.31 3.02; H7 -0.44 4.06 3.80; C8 0.62 3.06 2.16; O9 0.69 1.67 1.65; C10 1.86 3.25 3.03; F11 3.03 2.96 2.40; F12 1.84 2.46 4.14; F13 1.95 4.54 3.46; C14 -2.88 2.92 3.86; F15 -3.26 1.77 4.47; F16 -2.57 3.82 4.82; F17 -3.98 3.39 3.20; Al(s) 1.04 1.38 -0.15; Al(s) -1.55 -1.21 0.07; Al(s) -2.25 2.14 0.24; Al(s) 0.54 4.28 0.38"}}, "notes": ["Whatever has over nine atoms other than H is in a wider cell than the rest. Each energy is taken against its own cell's clean slab.", "No barrier was sought between the gas and its adsorbed state."], "notes_on_the_results": {"doubts": ["hfac* moves an atom of the slab by 0.89 Å, so it doesn't simply lie on the face as that was cut."]}, "run_times": ["a search for a fragment's poses with the learned potential PET-MAD (127 atoms): 1,355 s on 16 vCPUs (AMD EPYC).", "a search for a step's saddles with the learned potential PET-MAD, 2 runs (127 atoms): 2,846 to 3,608 s each on 16 vCPUs (AMD EPYC).", "rev-vdW-DF2 search for a saddle and its ends in our DFT code, with the learned potential PET-MAD choosing the steps, 3 runs (127 atoms): 904 to 2,162 s each on 16 vCPUs (AMD EPYC).", "rev-vdW-DF2 relaxation of a slab in our DFT code (110 atoms): 31 s on 16 vCPUs (AMD EPYC).", "rev-vdW-DF2 single point on a slab in our DFT code, with a search for lower electronic states, 3 runs (110 to 127 atoms): 31 to 329 s each on 16 vCPUs (AMD EPYC).", "r²SCAN+rVV10 single point on a slab in our DFT code, with a search for lower electronic states, 2 runs (110 to 127 atoms): 165 to 355 s each on 16 vCPUs (AMD EPYC).", "optB88-vdW single point on a slab in our DFT code, with a search for lower electronic states, 2 runs (110 to 127 atoms): 66 to 152 s each on 16 vCPUs (AMD EPYC).", "RPBE single point on a slab in our DFT code, with a search for lower electronic states, 2 runs (110 to 127 atoms): 41 to 113 s each on 16 vCPUs (AMD EPYC).", "searches for saddles and their ends with a learned potential, and not DFT (127 atoms): 41 s on one shared H100.", "rev-vdW-DF2 force constants of an adsorbate by finite differences in our DFT code, 3 runs (127 atoms): 830 to 1,086 s each on 16 vCPUs (AMD EPYC)."]}